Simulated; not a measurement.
{"formula": "GdPd", "space_group": "Cmcm", "property": "Bader charges", "method": {"name": "r²SCAN, with Bader's analysis of the density", "program": "our DFT code", "known_error": "In our tests on over 100 crystals, our DFT code's and VASP's mean charges of an element differed by 0.01 e in the median, and by about 0.3 e at most, in perchlorates, where our DFT code's match a calculation with all the electrons."}, "notes": ["A Bader charge is not an oxidation state: in a salt it's usually smaller, and in an alloy it also counts how the atoms share the space.", "Our own script averages the atoms' charges, and gives any maximum of the density on a bond between two like atoms of a non-metal or metalloid to those atoms.", "Electrons between the atoms, as in an electride, count as an atom's unless the density has a maximum there.", "The remaining notes are on the crystal's structure and ground state.", "r²SCAN can choose the wrong magnetic order in a metal."], "caution": "The crystal's structure or ground state is in some doubt; see the notes after the results.", "structure": {"cell": {"a": 3.781, "b": 10.667, "c": 4.533}, "sites": [["Gd", "4c", 0, 0.1375, 0.25], ["Pd", "4c", 0, 0.4145, 0.25]], "relaxed_in": "r²SCAN", "starting_structure": "a measured one from the Crystallography Open Database"}, "values": {"mean_charges_e": {"Gd": 1.48, "Pd": -1.48}, "mean_basin_volumes_Å3": {"Gd": 18.7, "Pd": 27.0}}, "ground_state": {"method": "r²SCAN", "program": "our DFT code", "energy_above_hull_meV_per_atom": 0, "magnetic_order": "ferromagnetic", "kind_of_order_is_decided_in_this_method": false}, "notes_on_the_results": {"notes": ["The remaining notes are on the crystal's structure and ground state.", "The magnetic order is undecided, since the lowest states are too close to rank with confidence."]}, "run_times": {"this_property": ["Our DFT code, r²SCAN single point with Bader charges (4 atoms, 2,560 k-points, spin-polarised): 57 s on 16 vCPUs (AMD EPYC)."]}}